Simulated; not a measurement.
{"formula": "TiNb3Mo", "space_group": "Cm", "property": "optical response and colour of a metal", "method": {"name": "r²SCAN", "program": "dft", "known_error": "In our tests on 21 metals, its reflectance near 633 nm missed the measured one by 4 percentage points in the median, but by 19 to 28 in copper, TiN and AuAl₂, and in an earlier test by 38 in VN."}, "notes": ["The spectrum is that of independent particles, without local fields or spin–orbit coupling. The free electrons' damping isn't calculated, but taken as 0.1 eV. The transitions between bands are smeared by 0.1 eV, and their lifetimes, which would smooth peaks and dips, are left out.", "A reflectance is a flat surface's at normal incidence, and the colour is that of its mirror reflection in daylight. They and ε are means over polarisations. The film is free-standing and has that mean ε, and the sunlight is AM1.5G. The sphere is far smaller than the wavelength, and a value for a range is a mean over photon energy.", "The lowest plasmon is taken as the first energy at which ε₁ rises through zero with an ε₂ under 2, or under 5 if that zero is sharp. The strongest peak of energy loss can lie far higher. Over 8 eV ε₁ often grazes zero, so the plasmon can be many eV wide, and another zero could have counted. Its energy hasn't been tested against measurement."], "values": {"unscreened_plasma_energy_of_free_electrons_eV": 5.14, "least_unscreened_plasma_energy_over_polarisations_eV": 4.7, "polarisation_of_plasmon_and_onset": "in the direction in which the crystal conducts best", "lowest_plasmon_eV": 10.62, "interband_onset_eV": null, "reflectance_percent": {"450 nm": 55, "550 nm": 57, "633 nm": 60, "650 nm": 61}, "permittivity_at_633_nm": {"ε1": -5.0, "ε2": 22}, "interband_ε2": {"0.5 eV": 176, "0.75 eV": 92, "1 eV": 49, "1.25 eV": 28, "1.5 eV": 23, "2 eV": 22, "3 eV": 18, "5 eV": 16}, "plasmonic_quality_−ε1/ε2_at_633_nm": 0.22, "colour_CIELAB": {"L*": 81, "a*": 1, "b*": 2, "C*": 2}, "sunlight_absorbed_by_an_opaque_piece_percent": 32, "daylight_through_a_10_nm_film_percent": 20, "width_of_hyperbolic_range_eV": 0.0, "absorption_of_a_small_sphere_in_water_um2_per_um3": {"400 to 700 nm": 13, "700 to 1350 nm": 3.7}, "mean_interband_ε2_from_800_to_2500_nm": 64}, "structure": {"cell": {"a": 13.571, "b": 4.523, "c": 2.842, "beta": 98.77}, "sites": [["Ti", "2a", 0, 0, 0], ["Nb", "2a", 0.1929, 0, 0.7438], ["Nb", "2a", 0.4012, 0, 0.5413], ["Nb", "2a", 0.7962, 0, 0.1803], ["Mo", "2a", 0.5965, 0, 0.3801]], "relaxed_in": "r²SCAN", "starting_structure": "a calculated one from the Alexandria database"}, "ground_state": {"method": "r²SCAN", "program": "dft", "energy_above_hull_meV_per_atom": 27, "magnetic_order": "none"}, "notes_on_the_results": {"notes": ["The free electrons' plasma energy is 5.14 eV (5.5 at 22° from c, 5.3 at 13° from a and 4.7 along b). The plasmon is given for light polarised in the direction in which the crystal conducts best. That polarisation's ε₁ first rises through zero at 3.67 eV, but with an ε₂ of 17 that is too damped to count as a plasmon. The lowest zero that is sharp, or has little loss, is the plasmon at 10.62 eV.", "Up to 8 eV, the mean ε₂ of the transitions between bands has a local peak of 21 at 4.4 eV. For light polarised in the direction in which the crystal conducts best, the ε₂ of the transitions between bands is already over 1 at 0.3 eV, the lowest energy that is looked at, so no onset is given. A clear window, in which it stays under 1 just above the plasmon, is looked for only where the plasmon lies under 5 eV.", "The absorption of a small sphere of it in water has no strong, clear peak between 0.5 and 5 eV, but rises to 28 μm² per μm³ by 5 eV. The sphere's plasmon needs ε₁ near −3.5 and a small ε₂.", "From 3.32 eV to 3.92 eV, ε₁ is negative for one polarisation and positive for another, and that is the widest of several such stretches. But to count as hyperbolic it has to be larger in size than ε₂ in both, and no such range is 0.05 eV wide. Within that stretch it comes nearest at 3.60 eV, where ε is −1.1 + 16i at 17° from c and 1.1 + 17i at 26° from a."]}, "run_times": {"this_property": ["r²SCAN single point with independent-particle optics (5 atoms, 768 k-points, 86 bands, k·p interpolation between the k-points): 1.9 min on 4 vCPUs (AMD EPYC)."]}}